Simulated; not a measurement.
{"fragment": "HF", "formula": "HF", "covered_by": "F*, 8 in the cell, or 7.2 a nm²", "face": "Mo(321)", "about": "Part of a network of reactions for the thermal atomic layer deposition of Mo on itself. The slab was cut from the crystal at rev-vdW-DF2's lattice (a = 3.149 Å), and is 8.2 Å thick, with its lowest 45% of atoms held. It has narrow (110) terraces, between close-packed steps. In rev-vdW-DF2's tests of this slab with Cl, CO and an adatom, a finer k-mesh than the energies' moved an energy of adsorption by up to 0.02 eV (0.9%), a wider cell (where the site was the same) by 0.010 eV (0.5%), and more held layers by 0.007 eV (0.4%), where the percentages are of those energies' mean size.", "method": "Plane-wave PAW DFT in our DFT code. rev-vdW-DF2 made the structures and vibrations, from starts that learned potentials proposed, and r²SCAN+rVV10, optB88-vdW and RPBE are single points on those structures. optB88-vdW is close kin to rev-vdW-DF2, so their agreement shows little. RPBE has no dispersion, so it binds large fragments too weakly, to the slab and to each other. A star marks what is adsorbed. Energies are electronic, with no zero-point energy unless they say so. PET-MAD ran with D3 dispersion. The slab is Mo66, with its lowest 30 atoms held, in a cell of 1.11 nm² by 22.5 Å, with a dipole correction. Its k-mesh is 2×2 shifted for structures and 3×3 for energies, which are extrapolated from a Gaussian smearing of 0.2 eV. Each energy had a search for lower electronic states. rev-vdW-DF2's also tested for a magnet, and the other methods have spin only where it found one. In a bond or a structure the slab's atoms are marked (s) and the layer's (l), and z is from the slab's highest atom under the layer alone. Atoms count as bonded within 1.22 times the sum of their covalent radii plus 0.1 Å, and hollows of different stacking aren't told apart. Wavenumbers are with the slab held still, so by the reduced mass the stretch of a bond to one of its atoms is too low, by up to about half where that atom is much the lighter. The layer is held still too, so the stretch of a heavy atom's bond to one of its light atoms can be several times too low. The layer's copies are spectators, and whatever the equation names is added to them. Every structure has that same count, which stay whole on the slab but are arranged anew, and its energy is taken against the layer alone, as its own search arranged it, which needn't be the lowest way. What is added can squeeze the spectators into the rest of a small cell, which can cost more than on a wide face at this coverage. Only a metal atom that is added, bare or in a complex, may bond to spectators, and not if one of its ligands is their like. Any other bond to one counts as another species, and so as another step. Whether such a layer would form, or last at a process's temperature, isn't tested here.", "the_layer_alone_in_rev-vdW-DF2": {"copies_by_their_bonds": {"F to 2 Mo": 6, "F to 3 Mo": 2}}, "known_errors": ["Against 9 binding energies of H, O and small molecules on Ru, Rh and Ir, derived from measurements, the mean absolute error was 0.33 eV (29% of the mean size) in rev-vdW-DF2, 0.49 (43%) in r²SCAN+rVV10, 0.33 (29%) in optB88-vdW and 0.29 (25%) in RPBE. In rev-vdW-DF2, all of them were too strong. RPBE's error is mostly that of NH₃ and two alkanes, which it binds too weakly or not at all. In rev-vdW-DF2, 7 differences between them of over 0.2 eV (0.61 on average) were 25% off, and 100% had the right sign. So rev-vdW-DF2 missed our pass mark (0.2 eV and 25%, with differences under 50% off and 85% right in sign). Trends between faces are barely tested. No measured case had a halogen, a precursor or a large ligand, or was on Mo or a compound.", "That check is of clean faces. Among spectators only two values were checked, water's binding among O on Ru and CO's barrier to burning among O on Rh (with 0.44 of a layer, against the measured 0.5), and the mean absolute error was 0.18 eV (20% of the mean size) in rev-vdW-DF2, 0.33 (37%) in r²SCAN+rVV10, 0.18 (21%) in optB88-vdW and 0.27 (30%) in RPBE. These are too few for a pass.", "A lower arrangement may exist. A fragment that is no step's reactant has seldom had such a start.", "Of 161 random states and tops on covered faces, a search twice as long from another seed found one lower by over 0.1 eV for 29 (18%), by 1.12 eV at most, and only a higher one for 25. It found one for 1 of the 2 that had none.", "In 14 random cases with no spin in the narrower cells, VASP's r²SCAN+rVV10 gave the saddles' heights over their two ends within 0.008 eV of this program's on average (1.0% of their mean size), and 0.04 eV at worst."], "search": "The learned potential PET-MAD relaxed 68 starts, and then 32 changes to the lowest. Another learned potential relaxed the lowest again. DFT relaxed 5 of the proposed structures.", "reaction": "HF(g) → HF*", "its_energy_eV": {"covered": {"rev-vdW-DF2": -0.4, "r²SCAN+rVV10": -0.51, "optB88-vdW": -0.44, "RPBE": -0.08, "range": "0.43 eV, 120% of their mean size (0.11 eV without RPBE)", "signs": "agree"}, "clean": {"rev-vdW-DF2": -0.55, "r²SCAN+rVV10": -0.67, "optB88-vdW": -0.55, "RPBE": -0.27}}, "rise_from_the_clean_face_eV": {"rev-vdW-DF2": 0.15, "r²SCAN+rVV10": 0.15, "optB88-vdW": 0.11, "RPBE": 0.19, "range": "0.08 eV, 53% of their mean size (0.04 eV without RPBE)", "signs": "agree"}, "in_rev-vdW-DF2": {"bonded": "F to 1 Mo", "bonded_on_the_clean_face": "F to 1 Mo", "bonds_to_the_slab_Å": {"F1–Mo(s)": [2.47]}, "own_bonds_Å": {"F1–H2": 0.96}, "bader_charge_e": -0.02, "bader_charges_e": {"F1": -0.74, "H2": 0.72}, "work_function_eV": {"the_layer_alone": 5.6, "with_it": 5.42}, "wavenumbers_cm-1": "78 162 167 669 771 3308", "to_the_nearest_spectators_Å": ["H2–F(l) 1.67", "H2–F(l) 3.24", "H2–F(l) 3.66"], "structure_Å": "F1 0.00 0.00 1.56; H2 0.77 0.50 1.87; Mo(s) 0.19 0.25 -0.89; F(l) 2.06 1.53 1.62; F(l) 0.37 3.69 1.52; F(l) 4.38 0.02 1.53"}, "doubts": ["Some of these results are doubtful; see the notes after them."], "notes_on_the_results": {"doubts": ["In rev-vdW-DF2 1 of 5 starts of HF* didn't stay as they were. The lowest of those became F* + H*, 0.07 eV above the given state, which may be short-lived."]}, "run_times": ["a search for a fragment's layers with the learned potential PET-MAD (92 atoms): 2,393 s on 16 vCPUs (AMD EPYC).", "anneals by molecular dynamics, and relaxations with a learned potential, and not DFT (74 atoms): 126 s on one shared H100.", "relaxations with a learned potential, and not DFT, 2 runs (74 to 76 atoms): 2 s each on one shared H100.", "rev-vdW-DF2 relaxation of a slab in our DFT code, 9 runs (74 to 76 atoms): 61 to 202 s each on 16 vCPUs (AMD EPYC, Intel Xeon).", "rev-vdW-DF2 single point on a slab in our DFT code, with a search for lower electronic states, 4 runs (74 to 76 atoms): 25 to 785 s each on 16 vCPUs (AMD EPYC, Intel Xeon).", "a search for a fragment's poses with the learned potential PET-MAD (68 atoms): 65 s on 16 vCPUs (AMD EPYC).", "a search for a fragment's poses among spectators with the learned potential PET-MAD (76 atoms): 203 s on 16 vCPUs (AMD EPYC).", "r²SCAN+rVV10 single point on a slab in our DFT code, with a search for lower electronic states, 2 runs (74 to 76 atoms): 150 to 178 s each on 16 vCPUs (Intel Xeon).", "optB88-vdW single point on a slab in our DFT code, with a search for lower electronic states, 2 runs (74 to 76 atoms): 48 to 69 s each on 16 vCPUs (Intel Xeon).", "RPBE single point on a slab in our DFT code, with a search for lower electronic states, 2 runs (74 to 76 atoms): 30 to 48 s each on 16 vCPUs (AMD EPYC, Intel Xeon).", "rev-vdW-DF2 force constants of an adsorbate by finite differences in our DFT code (76 atoms): 139 s on 16 vCPUs (AMD EPYC)."]}